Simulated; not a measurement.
{"formula": "TaFeRuAl", "space_group": "F-43m", "property": "spin–orbit splittings at the band edges", "method": {"name": "r²SCAN with spin–orbit coupling", "program": "dft", "known_error": "In our tests on 11 semiconductors with no atom heavier than tellurium, r²SCAN's split-off energies were typically 5% under the measured ones (in Carrier and Wei, arXiv:cond-mat/0403409), while its gaps are usually too narrow, and its spin splittings have had only one test against measurement (Sakano et al., arXiv:1205.3005)."}, "notes": ["The bands, and so the gap, were made self-consistent with spin–orbit coupling, with no atom moved.", "The remaining notes are on the crystal's structure and ground state.", "r²SCAN puts the magnetic metals Cr, Fe and Co too low in energy beside many of their compounds, so one that has been made can seem unstable, most of all where that element is among its competing phases.", "In an intermetallic compound, boride, carbide or silicide of a transition metal, the gap in r²SCAN can be too wide as well as too narrow."], "caution": "Some of these results are doubtful; see the notes after them.", "values": {"r²SCAN_gap_without_the_coupling_eV": 0.49, "r²SCAN_gap_with_the_coupling_eV": 0.45, "valence_top_at": "Γ", "conduction_bottom_at": "X", "valence_split_off_energy_eV": 0.047, "valence_spin_splitting_meV": 0, "valence_spin_splitting_coefficient_α_eV_Å": "under 0.05", "conduction_spin_splitting_meV": 0, "conduction_spin_splitting_coefficient_α_eV_Å": 0.07}, "structure": {"cell": {"a": 6.023}, "sites": [["Ta", "4a", 0, 0, 0], ["Fe", "4c", 0.25, 0.25, 0.25], ["Ru", "4d", 0.75, 0.75, 0.75], ["Al", "4b", 0.5, 0.5, 0.5]], "relaxed_in": "r²SCAN", "starting_structure": "a calculated one from the Open Quantum Materials Database"}, "ground_state": {"method": "r²SCAN", "program": "dft", "energy_above_hull_meV_per_atom": 31, "magnetic_order": "none"}, "notes_on_the_results": {"notes": ["r²SCAN's gap with the coupling, 0.45 eV, is well under HSE06's with spin–orbit coupling, 1.12, which can make the spin splittings many times too large.", "Without the coupling, the valence edge at Γ is a threefold level. With it, the edge there is twofold, counting spins, and a fourfold level lies 47 meV lower, which is the split-off energy. The coupling has the reverse of its sign in p orbitals, so papers often give this energy a minus sign.", "Without the coupling, the conduction edge isn't a threefold level that lies clear of the other bands, so it gets no split-off energy.", "Spins at the valence edge: the band's two branches lie within 1 meV of each other. Near Γ they have no splitting that is linear in k, or one with a coefficient under 0.05 eV Å.", "Spins at the conduction edge: the band's two branches lie within 1 meV of each other. Near X they part by 2αk, with a linear coefficient α of 0.07 eV Å across [1 0 0] and next to nothing along it. The spins turn the opposite way to k as k goes round the point, in Dresselhaus's pattern. Their component along any one axis makes up at most 50% of their squared length, with each direction of k weighted by its splitting squared. The points that are equivalent to it, or nearly, have other axes, and over them all the share is 33%. Rashba's pattern makes up 0% of the spins' squared length, with the same weights."]}, "run_times": {"this_property": ["r²SCAN+SOC single point with band energies (4 atoms, 7×7×7 k-mesh, with a search for the band edges over many further k-points): 12 s on 4 vCPUs (AMD EPYC)."]}}